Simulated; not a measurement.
{"formula": "Nb2RuPdSn2", "space_group": "I-42d", "property": "surface energy and band edges", "of": {"face": "(1 0 1)", "termination": "half a plane of NbSn, with Pd at 0.69 Å beneath it as cut"}, "method": {"name": "r²SCAN on a slab, with HSE06 for the band edges that are marked so", "program": "dft", "known_error": "In our tests on ten faces, ionisation energies were on average 0.4 eV off in HSE06 and 0.8 in r²SCAN, and up to 1.1 and 1.7 too low (MgO), and seven faces' affinities 0.3 and 0.4 eV off on average, and up to 0.9 and 1.2; the surface energy is untested."}, "notes": ["The band edges given are the crystal's own.", "The surface stress is rough: in our test on one face of a metal, it went from 0.8 to 1.9 N/m with the mesh and the thickness.", "The cut leaves half of one plane on each side, and a face that ends in a whole plane can have very different values.", "The slab is bare and stoichiometric. A learned potential (PET-OMat) chose its cut and starting positions, from which r²SCAN relaxed it, with its middle held. A reconstruction may have been missed.", "The values leave out spin–orbit coupling.", "The remaining notes are on the crystal's structure and ground state.", "In an intermetallic compound, boride, carbide or silicide of a transition metal, the gap in r²SCAN can be too wide as well as too narrow."], "caution": "Some of these results are doubtful; see the notes after them.", "values": {"surface_energy_J_per_m2": 1.85, "ionisation_energy_eV": 4.79, "electron_affinity_eV": 4.01, "ionisation_energy_hse06_eV": 4.87, "electron_affinity_hse06_eV": 3.88, "work_function_eV": 4.25, "gap_at_face_eV": 0.0, "tensile_surface_stress_averaged_over_directions_N_per_m": 0.5, "outer_atoms_move_out_from_slab_middle_A": {"Nb": -1.89, "Sn": -0.25}}, "structure": {"cell": {"a": 6.203, "c": 12.373}, "sites": [["Nb", "8d", 0.2377, 0.25, 0.125], ["Ru", "4a", 0, 0, 0], ["Pd", "4b", 0, 0, 0.5], ["Sn", "8d", 0.7477, 0.25, 0.125]], "relaxed_in": "r²SCAN", "starting_structure": "a calculated one from the Open Quantum Materials Database", "slab": {"atoms": 72, "thickness_A": 16.6, "surface_cell": {"a": 6.2, "b": 13.84, "gamma": 90.0}}}, "ground_state": {"method": "r²SCAN", "program": "dft", "energy_above_hull_meV_per_atom": 2, "magnetic_order": "none"}, "notes_on_the_results": {"notes": ["Relaxing forms new Nb–Nb bonds of 2.62 Å.", "It moves Nb atoms by up to 2.6 Å, so the values are of a face that has rearranged, and may no longer end as it was cut.", "The face has states of its own at the Fermi level. Moments or a larger reconstruction could open a gap and lower the energy.", "The band edges in HSE06 rest on its gap for the crystal, of 0.99 eV. In our tests on eight semiconductors of Ru or Ir, HSE06's gaps were 0.3 eV wider than measured on average, and r²SCAN's were the nearer in six.", "HSE06 was run on a mesh that is coarse for a slab with no gap, so its band edges are less sure.", "The cut breaks 18.6 Nb–Sn (3.04 to 3.16 Å), 7.0 Nb–Pd (2.73 Å), 7.0 Pd–Sn (2.68 Å), 2.3 Nb–Ru (2.64 Å) and 2.3 Ru–Sn (2.69 Å) bonds per nm², for the two new faces together."]}, "run_times": {"this_property": ["The learned potential PET-OMat, first guess at the structure, which DFT may not use (12 atoms): 16 s on 4 vCPUs (Intel Xeon).", "The learned potential PET-OMat, screening and relaxations of candidate slabs, 3 runs (at most 128 atoms): from 35 s (1 face) to 10 min (12 faces) on 16 vCPUs, summing to 12 min.", "r²SCAN relaxation in a fixed cell, 12 runs (cell with vacuum): from 22 s (24 atoms, 16 k-points, 5 steps) to 4.6 min (72 atoms, 18 k-points, 7 steps) on 16 vCPUs, summing to 19 min.", "r²SCAN single point, 20 runs: from 17 s (36 atoms, 9 k-points, cell with vacuum) to 7.0 min (72 atoms, 45 k-points, cell with vacuum) on 16 vCPUs, summing to 35 min.", "r²SCAN single point, 2 runs: 43 s (24 atoms, 16 k-points, cell with vacuum) and 49 s (12 atoms, 150 k-points) on 4 vCPUs (Intel Xeon).", "r²SCAN single point with band energies (60 atoms, 64 k-points, bands at 20 k-points, cell with vacuum): 4.9 min on 16 vCPUs (Intel Xeon).", "r²SCAN single point with band energies (12 atoms, 75 k-points, bands at 1 k-point): 8 s on 4 vCPUs (Intel Xeon).", "HSE06 single point with band energies (12 atoms, 75 k-points, bands at 3 k-points): 33 s on 16 vCPUs (AMD EPYC).", "HSE06 single point, 4 runs (cell with vacuum): from 2.5 min (36 atoms, 9 k-points) to 11 min (48 atoms, 8 k-points) on 16 vCPUs, summing to 28 min.", "Together these used 27 vCPU-hours.", "These runs were for 4 cuts of its faces together."]}}